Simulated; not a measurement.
{"formula": "LaAl3", "space_group": "P6_3/mmc", "property": "electric field gradients and quadrupole couplings", "method": {"name": "r²SCAN", "program": "dft", "known_error": "In our tests on 74 crystals, 83 quadrupole couplings of various elements lay typically 10% from the measured ones, and within 25% four times in five, though small ones can be far off."}, "notes": ["The gradients are for atoms at rest. Vzz is the tensor's principal value of largest size. A coupling is the size of eQVzz/h, for the isotope's tabulated quadrupole moment Q (Stone, IAEA, INDC(NDS)-0833, 2021). A site's number counts its element's sites in the structure's order.", "The remaining notes are on the crystal's structure and ground state.", "A crystal with this formula and space group has been made, but this one began from another, predicted structure, and needn't have the same arrangement of atoms."], "caution": "Some of these results are doubtful; see the notes after them.", "values": {"sites": {"La1": {"Vzz_1e21_V_per_m2": 2.6, "asymmetry": 0.0, "isotope": "139La", "quadrupole_coupling_size_MHz": 12.9, "highest_NQR_line_MHz": 2.77}, "La2": {"Vzz_1e21_V_per_m2": -3.29, "asymmetry": 0.0, "isotope": "139La", "quadrupole_coupling_size_MHz": 16.4, "highest_NQR_line_MHz": 3.51}, "Al1": {"Vzz_1e21_V_per_m2": 1.8, "asymmetry": 0.0, "Vzz_axis": "along c", "isotope": "27Al", "quadrupole_coupling_size_MHz": 6.37, "highest_NQR_line_MHz": 1.91}, "Al2": {"Vzz_1e21_V_per_m2": -0.39, "asymmetry": 0.0, "Vzz_axis": "along c", "isotope": "27Al", "quadrupole_coupling_size_MHz": 1.36, "highest_NQR_line_MHz": 0.409}, "Al3": {"Vzz_1e21_V_per_m2": -1.44, "asymmetry": 0.0, "Vzz_axis": "along c", "isotope": "27Al", "quadrupole_coupling_size_MHz": 5.11, "highest_NQR_line_MHz": 1.53}, "Al4": {"Vzz_1e21_V_per_m2": 0.74, "asymmetry": 0.93, "Vzz_axis": "at 41° to its shortest bond (to Al)", "isotope": "27Al", "quadrupole_coupling_size_MHz": 2.64, "highest_NQR_line_MHz": 0.707}}}, "structure": {"cell": {"a": 5.684, "c": 18.103}, "sites": [["La", "2c", "1/3", "2/3", 0.25], ["La", "4f", "1/3", "2/3", 0.0385], ["Al", "2a", 0, 0, 0], ["Al", "2b", 0, 0, 0.25], ["Al", "2d", "1/3", "2/3", 0.75], ["Al", "12k", 0.1683, 0.3366, 0.6285]], "relaxed_in": "r²SCAN", "starting_structure": "a calculated one from the Alexandria database"}, "ground_state": {"method": "r²SCAN", "program": "dft", "energy_above_hull_meV_per_atom": 52, "magnetic_order": "none"}, "notes_on_the_results": {"notes": ["By Löwdin's projections, Al1's p orbital along the axis of Vzz holds 0.63 electrons, and the two across it 0.78 each on average; Al3's p orbital along the axis of Vzz holds 0.71 electrons, and the two across it 0.68 each on average; Al4's p orbital along the axis of Vzz holds 0.66 electrons, and the two across it 0.76 each on average. These counts move charge from anions to cations, so they compare only between sites with like neighbours, and to about 0.03 electron. In our tests an imbalance of under 0.2 electron followed the gradient poorly.", "At La1 and La2, a coarser mesh of k-points may change the gradient by up to a quarter, or by 0.04 × 10²¹ V/m² where it is small.", "Where the asymmetry is near 1, Vzz's sign and axis say little.", "The remaining notes are on the crystal's structure and ground state.", "The crystal lies 52 meV per atom above another structure of this formula, one from the Materials Project in space group P6_3/mmc too but with its atoms arranged differently."]}, "run_times": {"this_property": ["r²SCAN single point with electric field gradients, 2 runs (24 atoms): 7 s (243 k-points) and 12 s (484 k-points) on 16 vCPUs (Intel Xeon).", "r²SCAN single point (24 atoms, 243 k-points): 11 s on 16 vCPUs (Intel Xeon).", "Together these used 8.0 vCPU-minutes."]}}